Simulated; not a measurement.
{"formula": "KFeCl3", "space_group": "Pnma", "property": "band gap and magnetic moments under pressure", "method": {"name": "r²SCAN+U (U = 2.5 eV on Fe), from cells of slightly less and more volume with the shape and atoms relaxed, at 0 K", "program": "dft", "known_error": "In our tests of r²SCAN on nine mostly stiff crystals without moments, the gap's dE/d ln V was on average 1.0 eV from the measured one and its dE/dP 7 meV per GPa, though a soft crystal's error per GPa can be many times that, and those tests say nothing of a magnet's slopes."}, "notes": ["The remaining notes are on the crystal's structure and ground state.", "In our tests on five chlorides and bromides, the gap in r²SCAN with a U was up to 1.5 eV too narrow.", "r²SCAN+U can choose the wrong magnetic order, or give one to a crystal that really has none."], "caution": "Some of these results are doubtful; see the notes after them.", "values": {"gap_slope_with_pressure_meV_per_GPa": -40.0, "gap_slope_with_log_volume_eV": 1.01, "least_direct_gap_slope_with_log_volume_eV": 0.7, "log_moment_slope_with_log_volume": 0.0, "hydrostatic_bulk_modulus_GPa": 25.2}, "structure": {"cell": {"a": 8.776, "b": 3.859, "c": 14.117}, "sites": [["K", "4c", 0.06, 0.25, 0.1732], ["Fe", "4c", 0.3363, 0.25, 0.9483], ["Cl", "4c", 0.2262, 0.25, 0.7954], ["Cl", "4c", 0.3237, 0.25, 0.5071], ["Cl", "4c", 0.478, 0.25, 0.099]], "relaxed_in": "r²SCAN+U (U = 2.5 eV on Fe)", "starting_structure": "a measured one from the Crystallography Open Database"}, "ground_state": {"method": "r²SCAN+U", "program": "dft", "energy_above_hull_meV_per_atom": 0, "band_gap_eV": 3.39, "magnetic_order": "antiferromagnetic", "kind_of_order_is_decided_in_this_method": false}, "notes_on_the_results": {"notes": ["With 2% less and more volume (steps of 0.02 in ln V), and the shape and atoms relaxed, in the same magnetic order, the pressure changes by +0.53 and −0.48 GPa, which is a bulk modulus of 25.2 GPa. Each 1% of volume changes a by 0.48%, b by 0.24% and c by 0.28%.", "The r²SCAN+U gap changes by −21 meV when squeezed and by +20 meV when stretched, so dE/d ln V is 1.01 eV and dE/dP is −40.0 meV per GPa.", "The least direct gap changes by −14 meV when squeezed and by +14 meV when stretched, so its dE/d ln V is 0.70 eV and its dE/dP is −27.8 meV per GPa.", "The integral of the spin density's size, which is 0.80 μB per atom, changes by −0.01% when squeezed and by +0.01% when stretched, so d ln m/d ln V is 0.00.", "A slope of under 1 eV in the volume is within the method's error, so even its sign is unsure.", "The remaining notes are on the crystal's structure and ground state.", "An atom of Fe has a shortest bond of 2.36 Å, against 2.49 in the starting structure.", "The magnetic order is undecided, since the lowest states are too close to rank with confidence."]}, "run_times": {"this_property": ["r²SCAN+U relaxation in a fixed cell, 6 runs (20 atoms, 84 k-points, spin-polarised): from 47 s (2 steps) to 87 s (4 steps) on 16 vCPUs (AMD EPYC), summing to 7.0 min.", "r²SCAN+U single point with band energies, 3 runs (20 atoms, 84 k-points, bands at 51 k-points, spin-polarised): 39 to 42 s each on 16 vCPUs (AMD EPYC), summing to 2.0 min.", "Together these used 2.4 vCPU-hours."]}}